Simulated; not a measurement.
{"formula": "LuMn4Al8", "space_group": "I4/mmm", "property": "plasma frequency and Fermi velocity", "method": {"name": "r²SCAN", "program": "The DFT code and BoltzTraP2 26.3.1", "known_error": "In our tests on 28 metals, its plasma frequencies missed the measured ones by 13% in the median and were mostly too high, most of all in the magnets Fe and FeSn, at 1.7 and 2.6 times the measured."}, "notes": ["BoltzTraP2 interpolated the bands from 936 irreducible k-points. The sums over the Fermi surface are at 300 K, without spin–orbit coupling. The plasma frequency is Drude's, unscreened. All electrons are taken to have one mean free path λ, which isn't calculated. Correlations that make electrons heavier are left out.", "These are the figures of the magnetic order that is given, and can change much with that order.", "The remaining notes are on the crystal's structure and ground state.", "A non-collinear magnetic order, of which none was calculated, may be lower.", "r²SCAN can give a metal moments that are too large, or that the real one lacks, and can choose the wrong order."], "caution": "The crystal's structure or ground state is in some doubt; see the notes after the results.", "structure": {"cell": {"a": 8.835, "c": 5.066}, "sites": [["Lu", "2a", 0, 0, 0], ["Mn", "8f", 0.25, 0.25, 0.25], ["Al", "8i", 0.3405, 0, 0], ["Al", "8j", 0.2804, 0.5, 0]], "relaxed_in": "r²SCAN", "starting_structure": "a calculated one from the Materials Project"}, "values": {"plasma_frequency_eV": 2.64, "rms_fermi_velocity_1e5_m_per_s": 3.78, "resistivity_times_mean_free_path_1e-16_ohm_m2": 28.2, "lowest_plasma_frequency_eV": 2.32, "highest_plasma_frequency_eV": 3.17, "resistivity_times_mean_free_path_along_best_axis_1e-16_ohm_m2": 19.1, "resistivity_times_mean_free_path_along_worst_axis_1e-16_ohm_m2": 36.9}, "ground_state": {"method": "r²SCAN", "program": "dft", "energy_above_hull_meV_per_atom": 0, "magnetic_order": "antiferromagnetic"}, "notes_on_the_results": {"notes": ["The plasma frequency is 2.32 eV in the ab plane and 3.17 along c, with a root mean square of 2.64. On their own k-mesh, these sums have 0.28 states per eV and atom at the Fermi level.", "The resistivity times λ is 36.9 × 10⁻¹⁶ Ω m² in the ab plane and 19.1 along c, with a harmonic mean of 28.2.", "The remaining notes are on the crystal's structure and ground state.", "Against the structure on which the magnetic orders were first compared, the lowest one's relaxation strains the crystal by up to 2.5%."]}, "run_times": {"this_property": ["r²SCAN single point with band energies, 12 runs (26 atoms, 250 k-points, spin-polarised): from 31 s (bands at 30 k-points) to 1.7 min (bands at 320 k-points) on 16 vCPUs (AMD EPYC), summing to 12 min.", "BoltzTraP2, band interpolation and Boltzmann transport, 5 runs (26 atoms, 22 bands): from 3 s (30 irreducible k-points) to 9 s (936 irreducible k-points) on 4 vCPUs (AMD EPYC), summing to 22 s.", "Together these used 3.2 vCPU-hours."]}}